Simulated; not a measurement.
{"material": "amorphous Nb₀.₈Mg₀.₂O₁.₆N₀.₄ on GaN", "family": "amorphous insulators on GaN and silicon carbide", "design": {"channel": "GaN", "host": "Nb", "guest": "Mg", "share": 0.2, "nitrogen": 0.2}, "what": "one cell of amorphous Nb₀.₈Mg₀.₂O₁.₆N₀.₄", "formula": "Mg7Nb28N14O56", "method": "Quenched from the melt with the learned potential PET-MAD, which also gave the vibrations, and relaxed with its cell in r²SCAN (our DFT code). The gap with vibrations is from one snapshot, so its difference from the gap at rest is noisy. A gap is at Γ. It passes over one filled level for every 20 anions, and up to as many empty ones that are spread over fewer than ten atoms. The optical permittivity is from r²SCAN in VASP.", "check_against_measurements": {"summary": "Barriers for holes were compared with 18 photoemission values from three groups, mostly of simple oxides on GaN. A change of insulator within one group's values was 0.63 eV off, against 1.03 eV for predicting no change, but among the metal oxides alone it was hardly better than predicting no change. Barriers for electrons failed the same check (1.6 eV off, no better than no change), and oxynitrides, the interface's own dipole and the other properties are unchecked.", "properties": {"barrier for holes": {"bar": "missed, with an error in a change of 0.63 eV, where 0.5 was allowed and predicting no change gives 1.03", "least_change_taken_as_resolved": "0.65 eV"}}, "failed": {"barrier for electrons": "an error in a change of 1.63 eV, against a bar of 0.50 and 1.60 for predicting no change"}}, "known_limit": "Against 12 measured cases on GaN and SiC, ten of this method's conduction edges were within about 0.8 eV, as often high as low. MgO's was about 3 eV too low, and that of an oxide of Al and Ti 1.5 eV too high. So a change in the barrier for electrons between insulators was no better than predicting none.", "caveats": ["By our own rule, a cell is partly crystallised if its cations' strongest Bragg peak is over half a perfect crystal's. Glassy ones have 0.15 to 0.4 of it, and some lie between.", "The hybrid's gaps of these glasses can miss those of real films by about 2 eV either way. Silica's is 9.9 eV against a measured 8.9 (Afanas'ev and Stesmans, 2000), and MgO's barriers on GaN are 2.3 eV for holes and 0.1 for electrons, against a measured 1.2 and 2.8 (Supardan and colleagues, 2019)."], "quench_ps": 14.4, "partly_crystallised": false, "gap_ev": {"r2scan": 2.764, "hse06": 3.602, "dielectric_dependent_pbe0": 4.18, "dielectric_dependent_pbe0_with_vibrations": 4.007}, "cations": {"Mg": {"anions_around": 5.0, "median_bond_angstrom": 2.068}, "Nb": {"anions_around": 5.321, "median_bond_angstrom": 1.969}}, "largest_force_left_ev_angstrom": 0.044, "structure_from_learned_potential": {"lattice_angstrom": [[11.865, 0.0, 0.0], [0.0, 11.865, 0.0], [0.0, 0.0, 11.865]], "sites_fractional": [["O", 0.0554, 0.3739, 0.4232], ["O", 0.0568, 0.5485, 0.8321], ["O", 0.8368, 0.5122, 0.9125], ["O", 0.9263, 0.062, 0.3846], ["N", 0.3821, 0.8716, 0.7225], ["O", 0.1946, 0.3636, 0.6147], ["O", 0.8338, 0.6004, 0.6777], ["Nb", 0.1385, 0.0196, 0.0034], ["Nb", 0.9403, 0.152, 0.2478], ["O", 0.2966, 0.3657, 0.8231], ["Nb", 0.1928, 0.2697, 0.7348], ["O", 0.8442, 0.2358, 0.5896], ["N", 0.3463, 0.1974, 0.3824], ["Nb", 0.9389, 0.7387, 0.57], ["Nb", 0.4067, 0.3397, 0.3693], ["O", 0.0357, 0.02, 0.2066], ["Nb", 0.8883, 0.1812, 0.7378], ["O", 0.2174, 0.9008, 0.0719], ["O", 0.7681, 0.7976, 0.5841], ["O", 0.4665, 0.3561, 0.0318], ["Nb", 0.8893, 0.5642, 0.0537], ["Nb", 0.04, 0.9505, 0.3614], ["Nb", 0.5062, 0.8715, 0.8364], ["O", 0.2637, 0.1152, 0.0555], ["N", 0.9404, 0.3957, 0.0652], ["N", 0.2817, 0.5493, 0.5017], ["Nb", 0.7498, 0.5664, 0.3734], ["O", 0.3295, 0.9687, 0.2495], ["O", 0.2894, 0.423, 0.3004], ["N", 0.8012, 0.4606, 0.4752], ["Mg", 0.3277, 0.0261, 0.7827], ["O", 0.804, 0.878, 0.8684], ["O", 0.638, 0.7469, 0.7477], ["O", 0.8337, 0.1573, 0.1395], ["Nb", 0.9936, 0.8113, 0.8648], ["N", 0.1168, 0.5625, 0.342], ["Mg", 0.8073, 0.375, 0.2064], ["N", 0.0497, 0.6292, 0.5661], ["O", 0.9052, 0.7126, 0.9524], ["Mg", 0.1331, 0.3864, 0.2696], ["N", 0.9862, 0.4259, 0.622], ["O", 0.0573, 0.2529, 0.2125], ["O", 0.8824, 0.6795, 0.3921], ["Nb", 0.9294, 0.4858, 0.7541], ["Nb", 0.6807, 0.6429, 0.6407], ["Nb", 0.2815, 0.7456, 0.7724], ["Mg", 0.8077, 0.3356, 0.9469], ["O", 0.8375, 0.0325, 0.6871], ["O", 0.9901, 0.8597, 0.4863], ["O", 0.152, 0.7777, 0.8593], ["Nb", 0.3182, 0.0414, 0.3877], ["O", 0.0435, 0.1841, 0.7315], ["Nb", 0.7535, 0.7974, 0.0092], ["Nb", 0.0678, 0.3047, 0.0374], ["O", 0.4511, 0.5659, 0.3558], ["O", 0.866, 0.2803, 0.3349], ["O", 0.5048, 0.3328, 0.2478], ["O", 0.2052, 0.3549, 0.0941], ["N", 0.6347, 0.6296, 0.4752], ["O", 0.7905, 0.9173, 0.0903], ["O", 0.2909, 0.1597, 0.7027], ["O", 0.5773, 0.5284, 0.6594], ["Nb", 0.1242, 0.4953, 0.5205], ["Mg", 0.3571, 0.2514, 0.0927], ["O", 0.8804, 0.5344, 0.2345], ["O", 0.8567, 0.3438, 0.7859], ["O", 0.0235, 0.6335, 0.1162], ["O", 0.2702, 0.585, 0.7529], ["O", 0.9915, 0.9443, 0.9546], ["O", 0.1019, 0.3433, 0.878], ["Mg", 0.8655, 0.0535, 0.0087], ["Nb", 0.3946, 0.6779, 0.0606], ["N", 0.1681, 0.0101, 0.4256], ["O", 0.4302, 0.83, 0.1074], ["O", 0.0304, 0.1505, 0.0102], ["O", 0.212, 0.7823, 0.6269], ["O", 0.2945, 0.7625, 0.388], ["O", 0.763, 0.6597, 0.0977], ["Nb", 0.0041, 0.6507, 0.2773], ["O", 0.4672, 0.1089, 0.1266], ["N", 0.4369, 0.9851, 0.9187], ["Nb", 0.3425, 0.8108, 0.5405], ["O", 0.8282, 0.1628, 0.8851], ["Nb", 0.2926, 0.5974, 0.3483], ["O", 0.1862, 0.0171, 0.8608], ["O", 0.4006, 0.7352, 0.8931], ["O", 0.0728, 0.8015, 0.2799], ["O", 0.2894, 0.6664, 0.1855], ["O", 0.7041, 0.3849, 0.0691], ["Nb", 0.9024, 0.3432, 0.4871], ["Nb", 0.5613, 0.4313, 0.123], ["Nb", 0.4815, 0.5573, 0.5196], ["Nb", 0.212, 0.4922, 0.869], ["O", 0.607, 0.8118, 0.9628], ["Mg", 0.241, 0.824, 0.2236], ["O", 0.2783, 0.5675, 0.9835], ["O", 0.4042, 0.9562, 0.4939], ["N", 0.511, 0.5844, 0.0933], ["O", 0.6197, 0.9587, 0.7496], ["O", 0.4657, 0.3917, 0.5079], ["Nb", 0.7618, 0.8965, 0.7148], ["O", 0.674, 0.4752, 0.2708], ["Nb", 0.3877, 0.9916, 0.0791], ["N", 0.4356, 0.6976, 0.5892], ["N", 0.9478, 0.8158, 0.7162]]}, "structure_after_r2scan": {"lattice_angstrom": [[11.823, -0.09, 0.027], [-0.09, 11.925, -0.093], [0.027, -0.093, 11.854]], "sites_fractional": [["O", 0.0458, 0.3726, 0.4155], ["O", 0.0664, 0.5392, 0.8166], ["O", 0.8418, 0.5117, 0.9025], ["O", 0.9144, 0.0541, 0.3714], ["N", 0.3826, 0.8731, 0.7306], ["O", 0.1911, 0.362, 0.6028], ["O", 0.8315, 0.595, 0.6698], ["Nb", 0.1458, 0.0182, 0.008], ["Nb", 0.9362, 0.1441, 0.235], ["O", 0.3107, 0.3827, 0.7988], ["Nb", 0.1987, 0.2756, 0.7277], ["O", 0.844, 0.2273, 0.5869], ["N", 0.3583, 0.1977, 0.3897], ["Nb", 0.9334, 0.7418, 0.5676], ["Nb", 0.4062, 0.3446, 0.3708], ["O", 0.0373, 0.0178, 0.2002], ["Nb", 0.8938, 0.1809, 0.7348], ["O", 0.2192, 0.9025, 0.0809], ["O", 0.7623, 0.7978, 0.5832], ["O", 0.4802, 0.3515, 0.0172], ["Nb", 0.8849, 0.5554, 0.0494], ["Nb", 0.0341, 0.9513, 0.3572], ["Nb", 0.507, 0.8728, 0.8465], ["O", 0.2768, 0.1143, 0.0607], ["N", 0.9476, 0.3953, 0.0578], ["N", 0.2676, 0.5657, 0.5097], ["Nb", 0.7497, 0.5556, 0.368], ["O", 0.3329, 0.9739, 0.259], ["O", 0.2757, 0.4184, 0.3318], ["N", 0.7979, 0.45, 0.4669], ["Mg", 0.3384, 0.0342, 0.7875], ["O", 0.8026, 0.8913, 0.8806], ["O", 0.6588, 0.7444, 0.7641], ["O", 0.8338, 0.1446, 0.1226], ["Nb", 0.9813, 0.8177, 0.8703], ["N", 0.1133, 0.5629, 0.339], ["Mg", 0.808, 0.3703, 0.2033], ["N", 0.0392, 0.6279, 0.5652], ["O", 0.8968, 0.7122, 0.9511], ["Mg", 0.1308, 0.3828, 0.2695], ["N", 0.9799, 0.4163, 0.6139], ["O", 0.0499, 0.2518, 0.2085], ["O", 0.8787, 0.6759, 0.3891], ["Nb", 0.9318, 0.4864, 0.7459], ["Nb", 0.6821, 0.6461, 0.645], ["Nb", 0.2716, 0.7617, 0.7854], ["Mg", 0.8146, 0.3298, 0.9431], ["O", 0.8388, 0.0298, 0.6891], ["O", 0.9904, 0.8592, 0.485], ["O", 0.1345, 0.7766, 0.8712], ["Nb", 0.314, 0.0459, 0.3969], ["O", 0.0496, 0.1868, 0.7297], ["Nb", 0.7469, 0.7869, 0.0124], ["Nb", 0.0807, 0.307, 0.037], ["O", 0.4431, 0.5634, 0.3543], ["O", 0.8586, 0.2684, 0.3265], ["O", 0.4778, 0.3406, 0.2274], ["O", 0.2132, 0.3529, 0.1091], ["N", 0.6393, 0.6247, 0.4723], ["O", 0.7869, 0.9004, 0.1014], ["O", 0.2951, 0.1636, 0.7055], ["O", 0.5737, 0.5374, 0.6628], ["Nb", 0.1136, 0.4952, 0.5169], ["Mg", 0.3758, 0.2525, 0.1044], ["O", 0.8746, 0.5292, 0.2332], ["O", 0.8644, 0.3411, 0.7828], ["O", 0.0159, 0.6316, 0.1131], ["O", 0.2815, 0.606, 0.7564], ["O", 0.9932, 0.9507, 0.9608], ["O", 0.1271, 0.3425, 0.88], ["Mg", 0.8464, 0.0349, 0.994], ["Nb", 0.3918, 0.6804, 0.066], ["N", 0.1568, 0.0244, 0.4206], ["O", 0.4286, 0.8328, 0.1177], ["O", 0.0523, 0.1557, 0.0046], ["O", 0.2097, 0.7826, 0.6355], ["O", 0.2911, 0.7701, 0.3906], ["O", 0.7556, 0.6486, 0.0938], ["Nb", 0.0014, 0.6503, 0.2752], ["O", 0.4816, 0.1077, 0.1383], ["N", 0.4451, 0.9892, 0.9267], ["Nb", 0.3408, 0.8113, 0.5468], ["O", 0.8334, 0.1608, 0.8818], ["Nb", 0.2855, 0.6038, 0.3586], ["O", 0.1984, 0.0041, 0.8662], ["O", 0.3895, 0.7455, 0.9048], ["O", 0.0712, 0.8004, 0.2782], ["O", 0.2875, 0.6668, 0.1894], ["O", 0.7152, 0.3952, 0.0635], ["Nb", 0.8972, 0.3322, 0.4795], ["Nb", 0.5637, 0.4348, 0.1139], ["Nb", 0.4898, 0.5661, 0.5143], ["Nb", 0.2242, 0.4981, 0.8585], ["O", 0.5987, 0.8062, 0.9697], ["Mg", 0.2467, 0.8262, 0.2285], ["O", 0.2801, 0.5657, 0.984], ["O", 0.3895, 0.9617, 0.5082], ["N", 0.508, 0.5836, 0.091], ["O", 0.6191, 0.9538, 0.7511], ["O", 0.4681, 0.401, 0.5064], ["Nb", 0.7629, 0.8954, 0.7191], ["O", 0.6658, 0.4629, 0.2687], ["Nb", 0.395, 0.9951, 0.0902], ["N", 0.4519, 0.7114, 0.5772], ["N", 0.9368, 0.8145, 0.7183]]}, "run_times": ["r²SCAN and HSE06 on the channel's crystal in our DFT code (4 atoms): 11 s on 16 vCPUs (Intel Xeon).", "melt, quench and vibrations of the glass with PET-MAD, 6 runs (105 atoms): 1,789 to 2,000 s each on 4 vCPUs (AMD EPYC).", "r²SCAN relaxation of the glass in our DFT code, 6 runs (105 atoms): 423 to 779 s each on 16 vCPUs (AMD EPYC, Intel Xeon).", "levels of the glass in our DFT code, once with HSE06 and twice with dielectric-dependent PBE0, 6 runs (105 atoms): 432 to 532 s each on 16 vCPUs (AMD EPYC, Intel Xeon).", "melt and quench of the insulator on the channel with PET-MAD, 10 runs (281 atoms): 1,163 to 2,845 s each on 16 vCPUs (AMD EPYC).", "r²SCAN relaxation of the stack in our DFT code, 10 runs (371 atoms): 392 to 809 s each on 16 vCPUs (AMD EPYC, Intel Xeon)."]}